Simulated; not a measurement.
{"formula": "HgCdSeS", "space_group": "R3m", "property": "point defect", "of": {"defect": "F on Se's site"}, "method": {"name": "HSE06 supercell at one k-point, with the atoms held where r²SCAN+rVV10 left them after a search in PBEsol, and corrected for its size", "program": "VASP 6.6.1, with our DFT code for the band gap and the permittivities, and pydefect 0.10.1 for the correction"}, "notes": ["Charges from +1 to −1 were calculated, in a supercell of 48 atoms whose images lie 11.2 Å apart. There, at one mean-value k-point, away from Γ, VASP relaxed twelve defect structures with PBEsol, and then, with r²SCAN+rVV10, the best at each charge that the defect held. A relaxation stops, often at its first step in the second functional, once it is predicted to gain under 4 meV more in the first or 8 meV in the second, and that gain is counted. One that runs out of steps may have up to 50 meV left. The size correction (after Kumagai and Oba) uses a static permittivity of 13.1 to 15.6 by axis, from our DFT code's perturbation theory with r²SCAN. That functional gives this crystal a direct gap of only 0.21 eV, so the permittivity is a rough one, from a coarse k-mesh that avoids the points of high symmetry.", "A shallow level's depth isn't the hybrid's own, since the model takes its mass and permittivity from the study in r²SCAN.", "The remaining notes are on the crystal's structure and ground state.", "The ground state's two gaps alone don't show whether spin–orbit coupling has inverted the bands."], "caution": "Some of these results are doubtful; see the notes after them.", "structure": {"cell": {"a": 4.239, "c": 20.782}, "sites": [["Hg", "3a", 0, 0, 0], ["Cd", "3a", 0, 0, 0.4917], ["Se", "3a", 0, 0, 0.6192], ["S", "3a", 0, 0, 0.1227]], "relaxed_in": "r²SCAN+rVV10", "starting_structure": "a calculated one from the Alexandria database"}, "values": {"host_band_gap_eV": 0.69, "stable_charges": [1, 0], "transition_levels": [{"charges": "+1/0", "above_valence_band_eV": 0.69, "below_conduction_band_eV": 0.0, "kind": "shallow donor"}]}, "ground_state": {"method": "r²SCAN+rVV10", "program": "our DFT code", "energy_above_hull_meV_per_atom": 37, "magnetic_order": "none"}, "notes_on_the_results": {"notes": ["VASP then ran HSE06 on two of the defect's structures and on the perfect cell, with the atoms held. Those are the states that were stable in r²SCAN or might become so, and the hybrid hasn't tested any other charge. The valence-band top is the perfect cell's highest level, moved by r²SCAN's step from its k-point to the true top, and the gap of 0.7 eV is HSE06's by our DFT code. These values leave out spin–orbit coupling, which narrows the ground state's gap by 0.08 eV.", "As the Fermi level rises through the gap, the defect's charge goes from +1 to 0. (+1/0) is shallow: no deeper state of its electron was found, and a hydrogen-like model with a calculated band mass of 0.07 free-electron masses binds it by under 0.01 eV. No negative state was found to be stable in the gap.", "Counting from the valence-band top, the study from r²SCAN+rVV10's energies, in the same gap, has (+1/0) shallow, under 0.01 eV from the conduction-band bottom by a hydrogen-like model.", "At a charge of +1, it has 1 Cd at 2.21 Å and 2 Hg at 2.59 to 2.62 Å, where Se had 3 Hg at 2.64 Å and 1 Cd at 2.65 Å (of which 1 Hg is now 3.49 Å away), and lies 0.4 Å off the site.", "In HSE06 some of the charge is in a band at a charge of 0, so that state is left out.", "At a charge of −1 the extra electrons spread widely from each of the search's usual starting structures that settled in PBEsol, whose conduction band lies too low. So four distorted starting structures were relaxed again at a k-point where that band lies 0.64 eV higher. The lowest structure that kept those electrons localised was relaxed in r²SCAN+rVV10 at the usual k-point, and kept them there too.", "These further numbers aren't settled. A state at a charge of 0 isn't counted, since some of the charge is in a band. If it is counted, then by HSE06's own states, at +1 and 0, (+1/0) lies 0.79 eV inside the conduction band. The energy of so spread an electron depends on the cell. At its one k-point, the perfect crystal's lowest empty level lies 1.16 eV above the conduction-band bottom, and the electron gains up to 0.10 eV by exchange with itself.", "With so narrow a gap in r²SCAN the bands are far from parabolic, so the band mass is rough, and so is a shallow level's depth. Only the nearest neighbours are listed, so longer bonds may be left out.", "The remaining notes are on the crystal's structure and ground state.", "In r²SCAN+rVV10, a gap as narrow as this crystal's is often half the real one, or less."], "on_the_method": {"known_error": "Twenty donors' levels were 0.13 eV from measured ones on average, but the eight deeper than 0.1 eV were 0.3 off and the worst 1.2."}}, "run_times": {"this_property": ["Our DFT code, r²SCAN single point, 2 runs (4 atoms): 6 s (108 k-points) and 12 s (392 k-points) on 4 vCPUs (AMD EPYC).", "Our DFT code, r²SCAN single point with band energies, 4 runs (4 atoms, 242 k-points): from 7 s (bands at 12 k-points) to 20 s (bands at 150 k-points) on 4 vCPUs (AMD EPYC), summing to 45 s.", "Our DFT code, HSE06 single point with band energies, 2 runs (4 atoms, 196 k-points): 29 s (bands at 1 k-point) and 58 s (bands at 3 k-points) on 16 vCPUs (AMD EPYC).", "Our DFT code, r²SCAN single point with band energies (4 atoms, 196 k-points, bands at 4 k-points): 8 s on 4 vCPUs (Intel Xeon Platinum 8488C).", "Our DFT code, r²SCAN DFPT permittivity and Born charges with their ground state (4 atoms, 108 k-points): 4.6 min on 4 vCPUs (Intel Xeon Platinum 8259CL).", "Our DFT code, r²SCAN DFPT Γ-point phonons with their ground state (4 atoms, 108 k-points): 3.9 min on 4 vCPUs (Intel Xeon 6975P-C).", "pydefect, finite-size charge corrections, 12 runs: 2 to 3 s each on 4 vCPUs (AMD EPYC), summing to 31 s.", "Its runs, timed or not, include those on the perfect crystal, and the semilocal search for the defect's structures."]}}